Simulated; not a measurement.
{"formula": "CsMgCrCl6", "space_group": "P312", "property": "effective masses", "method": {"name": "r²SCAN+U+rVV10 without spin–orbit coupling or phonons, as the bare bands' conductivity masses, averaged over each edge's carriers at 300 K", "program": "The DFT code and BoltzTraP2 26.3.1"}, "notes": ["A carrier's mass is the harmonic mean over directions.", "The distance to the next band is the least at one k-point, among the states within 0.1 eV of the edge.", "A density-of-states mass is that of one band with both spins which would hold as many carriers.", "The moments are held in their order, which a real crystal may have lost at 300 K. Another order, even of nearly the same energy, can halve or double a heavy mass.", "These masses can depend strongly on the U, and with the same U two codes differed by a quarter in one of our tests. Real carriers in such a crystal may hop as small polarons, which are left out.", "Coordinates of k are in the reciprocal axes of the conventional cell.", "The remaining notes are on the crystal's structure and ground state.", "In our tests on five chlorides and bromides, the gap in r²SCAN with a U was up to 1.5 eV too narrow.", "r²SCAN+U+rVV10 can choose the wrong magnetic order, or give one to a crystal that really has none."], "caution": "Some of these results are doubtful; see the notes after them.", "structure": {"cell": {"a": 6.27, "c": 7.805}, "sites": [["Cs", "1a", 0, 0, 0], ["Mg", "1d", "1/3", "2/3", 0.5], ["Cr", "1f", "2/3", "1/3", 0.5], ["Cl", "6l", 0.3721, 0.0153, 0.3246]], "relaxed_in": "r²SCAN+U+rVV10 (U = 1 eV on Cr)", "starting_structure": "a calculated one from the Alexandria database"}, "values": {"electron_mass_mₑ": 16, "electron_masses_by_direction_mₑ": {"in the ab plane": 13, "along c": 26}, "electron_density_of_states_mass_mₑ": 10, "effective_density_of_conduction_states_at_300_K_per_cm3": 8.5e+20, "conduction_bottom_at": "near k = (0.33, 0.33, 0.08)", "distance_to_the_next_conduction_band_of_its_spin_eV": 0.01, "distance_to_the_conduction_bottom_of_the_other_spin_eV": 1.29, "hole_mass_mₑ": 10, "hole_masses_by_direction_mₑ": {"in the ab plane": 8.1, "along c": 27}, "hole_density_of_states_mass_mₑ": 6.4, "effective_density_of_valence_states_at_300_K_per_cm3": 4e+20, "valence_top_at": "near k = (0.33, 0.33, 0.08)", "distance_to_the_next_valence_band_of_its_spin_eV": 0.07, "distance_to_the_valence_top_of_the_other_spin_eV": 0.36}, "ground_state": {"method": "r²SCAN+U+rVV10", "program": "dft", "energy_above_hull_meV_per_atom": 37, "magnetic_order": "ferromagnetic", "kind_of_order_is_decided_in_this_method": false}, "notes_on_the_results": {"notes": ["The remaining notes are on the crystal's structure and ground state.", "The magnetic order is undecided, since the lowest states are too close to rank with confidence."], "on_the_method": {"known_error": "We have no test on magnets or on bands as narrow as its electrons' and holes', whose masses depend strongly on the functional and the U, and whose real carriers often hop as small polarons."}}, "run_times": {"this_property": ["r²SCAN+U+rVV10 single point with band energies, 6 runs (9 atoms, 192 k-points, spin-polarised): from 7 s (bands at 1 k-point) to 63 s (bands at 320 k-points) on 16 vCPUs, summing to 2.8 min.", "BoltzTraP2, band interpolation and Boltzmann transport (9 atoms, 8 bands, 142 irreducible k-points): 4 s on 4 vCPUs (AMD EPYC).", "Together these used 45 vCPU-minutes."]}}